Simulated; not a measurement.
{"material": "amorphous La₀.₆Al₀.₄O₁.₅ on GaN", "family": "amorphous insulators on GaN and silicon carbide", "design": {"channel": "GaN", "host": "La", "guest": "Al", "share": 0.4, "nitrogen": 0}, "what": "band alignment of amorphous La₀.₆Al₀.₄O₁.₅ on GaN(0001)", "method": "The line-up is the mean of 10 stacks in r²SCAN, and the insulator's edges are the median of 6 vibrating cells in dielectric-dependent PBE0. All were quenched with the learned potential PET-MAD. The channel's edges are HSE06's, with spin–orbit coupling. The code is our DFT code, but for the channel's lattice and spin–orbit shift and the permittivity, which are VASP's. The interfaces are abrupt, with no interlayer. A stack has a gap if r²SCAN gives it over 0.3 eV at its one k-point. The others are averaged in, and the barriers are unsound if they are the majority. The optical permittivity is from r²SCAN in VASP.", "check_against_measurements": {"summary": "Barriers for holes were compared with 18 photoemission values from three groups, mostly of simple oxides on GaN. A change of insulator within one group's values was 0.63 eV off, against 1.03 eV for predicting no change, but among the metal oxides alone it was hardly better than predicting no change. Barriers for electrons failed the same check (1.6 eV off, no better than no change), and oxynitrides, the interface's own dipole and the other properties are unchecked.", "properties": {"barrier for holes": {"bar": "missed, with an error in a change of 0.63 eV, where 0.5 was allowed and predicting no change gives 1.03", "least_change_taken_as_resolved": "0.65 eV"}}, "failed": {"barrier for electrons": "an error in a change of 1.63 eV, against a bar of 0.50 and 1.60 for predicting no change"}}, "known_limit": "Against 12 measured cases on GaN and SiC, ten of this method's conduction edges were within about 0.8 eV, as often high as low. MgO's was about 3 eV too low, and that of an oxide of Al and Ti 1.5 eV too high. So a change in the barrier for electrons between insulators was no better than predicting none.", "caveats": ["By our own rule, a cell is partly crystallised if its cations' strongest Bragg peak is over half a perfect crystal's. Glassy ones have 0.15 to 0.4 of it, and some lie between.", "The hybrid's gaps of these glasses can miss those of real films by about 2 eV either way. Silica's is 9.9 eV against a measured 8.9 (Afanas'ev and Stesmans, 2000), and MgO's barriers on GaN are 2.3 eV for holes and 0.1 for electrons, against a measured 1.2 and 2.8 (Supardan and colleagues, 2019)."], "against_photoemission": "This very pair wasn't compared. In the check's La₂O₃ on GaN, the barrier for holes is 0.97 eV below one group's measured value. This design may miss by another amount.", "percent_of_stacks_with_a_gap": 100.0, "channel_gap_ev": 3.154, "values": {"electron_barrier_ev": 1.794, "hole_barrier_ev": 1.02, "insulator_gap_ev": 5.968, "density_g_cm3": 5.11, "optical_permittivity": 3.589}, "standard_errors_of_sampling": {"electron_barrier_ev": 0.126, "hole_barrier_ev": 0.125, "insulator_gap_ev": 0.063, "density_g_cm3": 0.045, "optical_permittivity": 0.035}, "partly_crystallised_but_counted_with_the_rest": {"stacks": "0 of 10", "cells_of_the_glass": "0 of 6"}, "definitions": "The barrier for holes is the channel's valence edge less the insulator's, and that for electrons is the insulator's conduction edge less the channel's. By our own rule, the glass's valence edge passes over one filled level for every 20 anions, which in oxides usually puts it 0.2 to 0.7 eV under the highest, and with nitrogen can put it further. Its conduction edge passes over up to as many empty levels that are spread over fewer than ten atoms.", "run_times": ["r²SCAN and HSE06 on the channel's crystal in our DFT code (4 atoms): 11 s on 16 vCPUs (Intel Xeon).", "melt, quench and vibrations of the glass with PET-MAD, 6 runs (100 atoms): 806 to 864 s each on 4 vCPUs (Intel Xeon).", "r²SCAN relaxation of the glass in our DFT code, 6 runs (100 atoms): 93 to 363 s each on 16 vCPUs (AMD EPYC, Intel Xeon).", "levels of the glass in our DFT code, once with HSE06 and twice with dielectric-dependent PBE0, 6 runs (100 atoms): 216 to 385 s each on 16 vCPUs (AMD EPYC).", "melt and quench of the insulator on the channel with PET-MAD, 10 runs (282 atoms): 1,189 to 6,987 s each on 16 vCPUs (AMD EPYC).", "r²SCAN relaxation of the stack in our DFT code, 10 runs (372 atoms): 440 to 746 s each on 16 vCPUs (AMD EPYC, Intel Xeon)."]}